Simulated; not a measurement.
{"material": "monolayer SnS₂ on As(0001)", "family": "contacts to monolayer semiconductors", "design": {"channel": "SnS2", "contact": "As", "face": null}, "system": "monolayer SnS₂ on As(0001)", "channel": "SnS₂", "contact": "As", "contact_structure": "arsenic type", "contact_face": "(0001)", "method": "One unstrained sheet on a slab of the contact, relaxed in r²SCAN+rVV10 by our DFT code, with 0.1 eV of Gaussian smearing, from a structure that the learned potential PET-MAD had chosen and relaxed. The free sheet's HSE06 band edges, with spin–orbit shifts from r²SCAN in VASP, are placed by the electrostatic potential at the sheet's innermost atoms. The values are the cells' weighted mean.", "check_against_measurements": {"summary": "Against published spectra of 18 monolayers on clean conductors (such as those of Bruix et al.), hole barriers were 0.20 eV off (root mean square, and 0.64 at worst), and the change from one channel to another 0.13 eV off, while three monolayer transistors' electron barriers (Xing et al. and Liu et al.) were 0.16 to 0.63 eV under the calculated ones. The change from one contact to another is much less sure: in those spectra it was 0.23 eV off, no better than predicting no change (0.20), and in devices, mostly of thicker flakes that were calculated as one sheet, it was 0.34 eV off against 0.42, a gain that rests on one laboratory's series, with only 5 of 14 large calculated changes measured at half their size or more. One more measured contact gave no result, as its relaxation didn't settle. A later comparison, with one spectrum each of MoSSe, WSSe, PtTe₂, phosphorene, arsenene and PbI₂ (such as that of Sakano et al.), was worse: their hole barriers were 0.38 eV off (0.73 for phosphorene), and a change of channel 0.41 eV, against 0.73 for predicting none. Beyond those, only the dichalcogenides of Mo and W, PtSe₂, InSe and GaSe were compared. The other properties, the metallic compounds and most of the other contacts weren't.", "properties": {"electron barrier": {"bar": "missed, with an error of 0.23 eV in a change of contact in spectra, against 0.20 for predicting no change, though it met the bar in devices and, over all the spectra, for a change of channel", "least_change_taken_as_resolved": "0.45 eV"}, "hole barrier": {"bar": "missed, with an error of 0.23 eV in a change of contact in spectra, against 0.20 for predicting no change, though it met the bar in devices and, over all the spectra, for a change of channel", "least_change_taken_as_resolved": "0.45 eV"}}, "failed": {"a barrier's change between two contacts, against spectra": "an error in a change of 0.23 eV, against a bar of 0.40 and 0.20 for predicting no change, though it beat that against devices"}}, "limits": "This is an ideal, clean and static contact to an undoped sheet, unlike a metal that is evaporated straight onto one. The free sheet's edges are moved rigidly, which leaves out the contact's screening of the gap and the mixing of their states. Barriers read from transistors can be far lower. Only pure Fe, Co and Ni have spin, and no charge density wave is looked for, though a contact's free top layer can relax into one. The sheet can shift one thin slab's work function by up to about 0.3 eV.", "definitions": "The electron barrier is the sheet's conduction edge less the Fermi level, and the hole barrier the Fermi level less its valence edge. The spacing is between the two facing planes of atoms. The work of separation parts the two without letting either relax.", "free_sheet": {"structure": "1T", "lattice_A": [3.655, 3.655], "ionisation_energy_eV": 7.399, "electron_affinity_eV": 4.935}, "values": {"electron_barrier_eV": 0.194, "hole_barrier_eV": 2.27, "work_function_of_slab_underside_eV": 4.252, "vacuum_level_change_on_adding_sheet_eV": 0.88, "rigid_work_of_separation_J_per_m2": 0.336, "spacing_between_outer_planes_A": 2.911}, "cells": [{"contact_thickness": "6 planes", "contact_strains": [-0.0276, -0.0276], "area_A2": 11.57, "weight": 0.5, "values": {"electron_barrier_eV": 0.193, "hole_barrier_eV": 2.27, "work_function_of_slab_underside_eV": 4.236, "vacuum_level_change_on_adding_sheet_eV": 0.895, "rigid_work_of_separation_J_per_m2": 0.336, "spacing_between_outer_planes_A": 2.913}, "largest_force_eV_per_A": 0.013, "structure_from_learned_potential": {"cell_A": [[3.655, 0.0, 0.0], [-1.828, 3.165, 0.0], [0.0, 0.0, 30.255]], "symbols": ["Sn", "S", "S", "As", "As", "As", "As", "As", "As"], "positions_A": [[1.821, 1.026, 21.796], [1.82, 3.137, 23.255], [3.648, 2.08, 20.314], [-0.001, -0.017, 17.317], [1.827, 1.038, 15.978], [0.0, 2.11, 12.928], [-1.828, 3.166, 11.588], [1.828, 1.055, 8.344], [0.0, 2.11, 7.0]]}, "structure_after_dft": {"cell_A": [[3.655, 0.0, 0.0], [-1.828, 3.165, 0.0], [0.0, 0.0, 30.255]], "symbols": ["Sn", "S", "S", "As", "As", "As", "As", "As", "As"], "positions_A": [[1.828, 1.052, 21.354], [1.828, 3.162, 22.816], [3.656, 2.108, 19.867], [0.001, -0.0, 16.954], [1.828, 1.055, 15.627], [0.0, 2.11, 13.127], [-1.828, 3.166, 11.811], [1.828, 1.055, 9.15], [0.0, 2.11, 7.816]]}}, {"contact_thickness": "8 planes", "contact_strains": [-0.0276, -0.0276], "area_A2": 11.57, "weight": 0.5, "values": {"electron_barrier_eV": 0.194, "hole_barrier_eV": 2.27, "work_function_of_slab_underside_eV": 4.267, "vacuum_level_change_on_adding_sheet_eV": 0.865, "rigid_work_of_separation_J_per_m2": 0.337, "spacing_between_outer_planes_A": 2.908}, "largest_force_eV_per_A": 0.003, "structure_from_learned_potential": {"cell_A": [[3.655, 0.0, 0.0], [-1.828, 3.165, 0.0], [0.0, 0.0, 34.704]], "symbols": ["Sn", "S", "S", "As", "As", "As", "As", "As", "As", "As", "As"], "positions_A": [[1.83, 1.043, 26.245], [1.831, 3.154, 27.704], [3.655, 2.095, 24.763], [-0.002, -0.015, 21.769], [1.826, 1.041, 20.43], [0.0, 2.11, 17.374], [-1.828, 3.166, 16.034], [1.828, 1.055, 12.954], [0.0, 2.11, 11.614], [-1.828, 3.166, 8.345], [1.828, 1.055, 7.0]]}, "structure_after_dft": {"cell_A": [[3.655, 0.0, 0.0], [-1.828, 3.165, 0.0], [0.0, 0.0, 34.704]], "symbols": ["Sn", "S", "S", "As", "As", "As", "As", "As", "As", "As", "As"], "positions_A": [[1.828, 1.055, 25.638], [1.828, 3.165, 27.1], [3.656, 2.11, 24.151], [-0.0, -0.0, 21.243], [1.828, 1.055, 19.914], [0.0, 2.11, 17.323], [-1.828, 3.166, 16.008], [1.828, 1.055, 13.39], [0.0, 2.11, 12.071], [-1.828, 3.166, 9.368], [1.828, 1.055, 8.034]]}}], "notes_on_the_results": {"notes": ["in the slab's own method the sheet's conduction edge lies at −0.04 eV from the Fermi level, so with 0.1 eV of smearing electrons enter that band and hold the Fermi level there; the electron barrier uses HSE06's edge with its spin–orbit shift, which lies at +0.23 eV from that one"]}, "run_times": ["starting structure from the learned potential PET-MAD, 2 runs (9 to 11 atoms): 15 to 23 s each on 16 vCPUs (AMD EPYC).", "r²SCAN+rVV10 relaxation in our DFT code, 2 runs (9 to 11 atoms): 99 to 114 s each on 16 vCPUs (AMD EPYC, Intel Xeon).", "r²SCAN+rVV10 single point in our DFT code, 2 runs (9 to 11 atoms): 16 to 33 s each on 16 vCPUs (AMD EPYC).", "r²SCAN+rVV10 single points on the whole and its two parts in our DFT code, 2 runs (9 to 11 atoms): 38 to 57 s each on 16 vCPUs (AMD EPYC, Intel Xeon)."]}